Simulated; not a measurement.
{"formula": "NiPd3Ga4", "space_group": "R3", "property": "relaxed structure and formation energy", "method": {"name": "r²SCAN", "program": "dft", "known_error": "On alloys and other crystals with few anions or none in our tests, it missed measured formation enthalpies by 0.05 eV per atom and volumes by 1.5% on average. Its competing phases and elements may have used any of our builds. Put on one zero, their energies agreed within 0.13 meV per atom in nine of ten, but about one magnetic run in fifty ended in another state."}, "notes": ["A learned potential took the relaxation's first steps, and DFT finished it. No distortion of lower symmetry was looked for, except any that an order of spins or orbitals brings, so the crystal may be unstable against one.", "The hull is built from a list of measured and predicted phases of these elements, in the same method. Most of those were relaxed by a learned potential and then loosely by DFT, which in a few left the potential's cell as it was.", "In our tests the cohesive energies of 22 transition metals missed by 0.4 eV per atom on average, and a compound carries its elements' errors in proportion.", "The states at the Fermi level are averaged over about 0.1 eV.", "A label such as Ga1 counts that element's sites, in the structure's order.", "Our list of phases has no other structure of this formula, so none was compared."], "structure": {"cell": {"a": 6.884, "c": 8.288}, "sites": [["Ni", "3a", 0, 0, 0], ["Pd", "9b", 0.0215, 0.2609, 0.4765], ["Ga", "3a", 0, 0, 0.7076], ["Ga", "9b", 0.1037, 0.7149, 0.9039]], "relaxed_in": "r²SCAN", "before_relaxation": {"source": "a calculated one from the Open Quantum Materials Database", "space_group": "R3", "cell": {"a": 6.952, "c": 8.413}, "sites": [["Ni", "3a", 0, 0, 0], ["Pd", "9b", 0.0222, 0.2613, 0.4781], ["Ga", "3a", 0, 0, 0.7084], ["Ga", "9b", 0.1033, 0.7138, 0.9066]]}}, "values": {"formation_energy_eV_per_atom": -0.566, "energy_above_hull_meV_per_atom": 27, "cohesive_energy_eV_per_atom": 4.1, "band_gap_eV": 0.0, "states_at_fermi_level_per_eV_per_atom": 0.28, "unenhanced_sommerfeld_coefficient_mJ_per_K2_per_mol_of_atoms": 0.66, "density_g_per_cm3": 9.62, "volume_Å3_per_atom": 14.17, "magnetic_order": "none", "dimensions_of_bonding": 3, "is_polar": true, "nearest_neighbours_Å": {"Ni–Ga": 2.42, "Pd–Ga": 2.51}, "neighbours": {"Ni": "7 Ga (1 at 2.42, 3 at 2.53 and 3 at 2.65 Å) and 6 Pd (3 at 2.97 and 3 at 2.98 Å)", "Pd": "7 Ga at 2.51 to 2.73 Å, 4 Pd (2 at 2.94 and 2 at 2.99 Å) and 2 Ni at 2.97 and 2.98 Å", "Ga1": "1 Ni at 2.42 Å, 6 Pd (3 at 2.58 and 3 at 2.67 Å) and 6 Ga (3 at 2.90 and 3 at 3.06 Å)", "Ga2": "5 Pd at 2.51 to 2.73 Å, 2 Ni at 2.53 and 2.65 Å and 6 Ga at 2.90 to 3.07 Å"}, "lowest_mixture_of_other_formulas": [{"formula": "PdGa", "space_group": "P2_13", "share_of_atoms": 0.75, "formation_energy_eV_per_atom": -0.656, "structure_is_from": "the Materials Project"}, {"formula": "NiGa", "space_group": "P6/mmm", "share_of_atoms": 0.25, "formation_energy_eV_per_atom": -0.402, "structure_is_by_analogy": true}], "energy_above_that_mixture_meV_per_atom": 27}, "notes_on_the_results": {"notes": ["The formation energy is relative to ferromagnetic fcc Ni, fcc Pd (ferromagnetic in r²SCAN, unlike the real metal; the moments lower that metal by about 10 meV per Pd atom) and α-Ga.", "The NiGa in the mixture lies 41 meV per atom below a measured form, which is in space group Pm-3m (COD 1523760).", "The relaxed crystal is itself among the listed phases, one from OQMD.", "No lower state came from starting with parallel or opposed spins.", "Its electrons could fill whole bands, but these overlap the next by at least 1.23 eV."]}, "run_times": {"relaxation_and_ground_state": ["The learned potential PET-OMat, first guess at the structure, which DFT may not use (8 atoms): 10 s on 4 vCPUs (AMD EPYC).", "r²SCAN single point, 8 runs (8 atoms): from 10 s (250 k-points, light settings) to 28 s (864 k-points) on 4 vCPUs (AMD EPYC), summing to 2.1 min.", "r²SCAN single point, 3 runs (16 atoms, spin-polarised, light settings): from 13 s (5×5×5 k-mesh) to 42 s (160 k-points) on 16 vCPUs (AMD EPYC), summing to 96 s.", "r²SCAN relaxation, 2 runs (8 atoms): 15 s (864 k-points, 4 steps) and 16 s (432 k-points, 6 steps) on 16 vCPUs (AMD EPYC).", "r²SCAN single point with band energies (8 atoms, 432 k-points, bands at 342 k-points): 19 s on 16 vCPUs (AMD EPYC).", "Together these used 48 vCPU-minutes."]}}